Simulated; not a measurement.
{"material": "amorphous Si₅₉Ca₁₈P₁₇Al₆ oxide", "nominal_atomic_percent": {"Al": 2.09, "Ca": 6.26, "O": 65.22, "P": 5.91, "Si": 20.52}, "how_its_cells_were_made": "The learned potential PET-MAD-S 1.6 cooled 6 melts of about 101 atoms (starting temperature 3700 to 4400 K) at 82 to 97 K/ps, with its pressure corrected to DFT's, to 45% of their starting temperature, and then to 300 K in a few ps. VASP, in r²SCAN+rVV10 without spin, then relaxed each glass's atoms and volume at 0 K. Springs kept the hot anions from pairing. So fast a quench leaves more disorder than a real glass has, and the composition may really crystallise or unmix.", "cell": "Number 3 of 6. One cell's values scatter about the glass's.", "atoms_in_the_cell": {"Al": 2, "Ca": 7, "O": 67, "P": 6, "Si": 21}, "structure": {"method": "A learned potential's quench, last relaxed in r²SCAN+rVV10 by our DFT code.", "cubic_cell_side_angstrom": 11.356, "positions_angstrom": {"Al": [[10.87, 5.04, 3.94], [5.57, 1.43, 1.78]], "Ca": [[11.22, 11.19, 6.82], [8.8, 0.16, 0.71], [4.31, 3.39, 10.23], [4.88, 9.39, 5.17], [1.74, 6.03, 2.01], [10.87, 5.06, 9.57], [7.26, 4.94, 9.36]], "O": [[0.88, 5.02, 5.03], [5.64, 5.86, 4.89], [2.06, 6.7, 6.39], [2.16, 0.15, 7.91], [2.87, 5.07, 9.74], [3.92, 10.74, 9.74], [2.94, 6.9, 0.23], [2.44, 2.25, 3.41], [7.41, 1.17, 7.56], [1.49, 7.15, 9.45], [7.14, 1.99, 1.19], [9.5, 8.75, 3.46], [0.52, 10.87, 4.7], [9.09, 6.37, 9.74], [1.03, 8.87, 7.45], [7.18, 3.86, 5.86], [7.32, 7.22, 3.43], [9.64, 2.52, 1.63], [4.16, 3.27, 4.89], [6.49, 0.1, 9.82], [5.64, 5.61, 2.32], [9.02, 2.08, 5.63], [2.45, 4.29, 6.75], [3.11, 4.63, 3.03], [7.77, 3.08, 3.46], [4.72, 7.9, 3.51], [5.99, 8.35, 6.81], [0.08, 1.6, 3.43], [10.97, 6.57, 3.11], [0.86, 2.24, 1.0], [7.14, 6.1, 7.1], [10.94, 2.55, 10.2], [2.33, 8.97, 5.09], [7.72, 9.19, 1.59], [9.47, 4.57, 4.76], [4.67, 2.74, 2.48], [1.83, 1.37, 5.68], [7.87, 4.58, 1.25], [8.27, 8.85, 10.51], [1.45, 9.81, 9.8], [5.88, 0.2, 3.0], [4.83, 0.68, 0.41], [11.28, 7.97, 5.29], [1.85, 1.02, 10.32], [10.83, 0.16, 11.35], [8.62, 1.48, 9.88], [6.91, 6.98, 0.5], [5.02, 4.52, 7.05], [9.16, 10.85, 6.35], [10.55, 8.53, 9.25], [7.02, 0.56, 5.13], [0.92, 5.54, 11.25], [0.8, 8.84, 2.97], [0.27, 5.28, 7.48], [8.25, 8.17, 7.96], [7.11, 9.72, 4.08], [9.22, 3.63, 8.82], [2.4, 11.13, 3.3], [3.75, 2.18, 7.31], [4.03, 11.19, 6.01], [6.26, 2.76, 9.33], [5.76, 9.47, 11.27], [8.44, 0.2, 2.99], [0.11, 4.14, 2.59], [6.26, 7.17, 9.11], [5.74, 4.76, 11.11], [10.4, 1.46, 8.06]], "P": [[3.57, 3.26, 3.41], [2.17, 6.14, 10.55], [1.33, 5.29, 6.45], [9.79, 2.27, 9.14], [6.8, 7.55, 7.77], [7.19, 11.28, 3.75]], "Si": [[0.79, 8.55, 9.06], [0.43, 1.36, 11.08], [8.27, 0.76, 6.25], [5.73, 6.71, 3.51], [8.11, 3.09, 1.88], [2.38, 11.1, 9.47], [8.41, 3.4, 4.93], [1.47, 1.0, 4.08], [7.09, 1.43, 9.1], [7.07, 8.54, 0.21], [7.93, 8.66, 3.12], [10.9, 8.05, 3.69], [6.25, 5.12, 6.15], [1.56, 9.91, 3.94], [1.34, 8.11, 6.07], [11.2, 2.63, 2.2], [3.04, 0.82, 6.67], [6.48, 5.47, 0.96], [9.04, 7.92, 9.4], [3.86, 3.55, 6.47], [5.23, 10.9, 10.69]]}}, "density": {"method": "The volume that VASP's r²SCAN+rVV10 gave after the learned potential's quench.", "known_error": "It was 4% from the measured density (root mean square) in 45 oxide glasses and dense films.", "g_per_cm3": 2.47}, "thermal_conductivity": {"method": "Calculated by the harmonic theory of Allen and Feldman, in r²SCAN+rVV10 without spin, by our plane-wave PAW DFT code. That relaxed the cell's atoms again at its volume, to 0.003 eV/Å, and found its force constants by perturbation theory, at 500 eV and Γ. They were interpolated to 4×4×4 wavevectors, with the long-ranged forces of the Born charges. A mode's diffusivity sums its couplings to the others by the heat flux, and we gave that sum's delta function a Gaussian's standard deviation of 1.4 meV, which is four spacings of the lower half of the modes. The modes have Bose–Einstein statistics, and the structure is frozen at every temperature. Anharmonicity, the long free paths of sound waves, any electrons' heat and a film's interfaces are left out.", "known_error": "It usually reads low, and it failed its check on films. For about 55 bulk oxide glasses at room temperature, it gave a median 0.8 of the measured value, and 0.65 to 1.1 for eight in ten. About a quarter of those were measured as diffusivities, which we multiplied by our own heat capacities. For 19 oxide and nitride films the median was 0.8 too, but that range was 0.5 to 1.6, and it predicted the changes between one laboratory's films no better than assuming none. In–Zn and In–Ga–Zn oxides read 0.45 to 0.75, and no oxide of Hf or Zr could be checked. Other temperatures are nearly unchecked, and the cold values can be much lower still, as Si₃N₄'s was at 100 K.", "at_300_k_w_per_m_k": 0.804, "along_x_y_and_z_at_300_k_w_per_m_k": [0.78, 0.896, 0.735], "by_temperature_w_per_m_k": {"100 K": 0.422, "150 K": 0.573, "200 K": 0.676, "250 K": 0.749, "300 K": 0.804, "400 K": 0.88, "500 K": 0.928, "600 K": 0.96}}, "dielectric_response": {"method": "Perturbation theory in r²SCAN+rVV10 by our DFT code, on a shifted 2×2×2 mesh, with the ions' part from the harmonic modes at Γ. One soft mode can dominate that part in a cell.", "known_error": "These weren't themselves checked against measurements. In 356 oxide cells both constants were a median 2% above those of a method in VASP, whose static constant erred by about 25% against measured oxides. That one was 1.6 to 1.8 times too high for five of nine films with much La or Zr, and only 0.4 to 0.6 of the four highest measured constants, those of Nb₂O₅, SrTa₂O₆, LaLuO₃ and a bismuth borate.", "electronic_dielectric_constant": 2.34, "static_dielectric_constant": 5.91, "mean_born_charges_e": {"Al": 2.68, "Ca": 2.38, "O": -1.64, "P": 3.37, "Si": 3.22}}, "run_times": ["r²SCAN+rVV10 relaxation, perturbation theory with a field and Allen–Feldman sums in our DFT code (103 atoms): 482 s on 16 vCPUs (AMD EPYC)."]}